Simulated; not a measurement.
{"formula": "SnAsTe3", "space_group": "R3m", "property": "a calculation that gave no result", "of": {"calculation": "a search for hops corrected by DFT", "settings": {"ion": "Te", "by": "vacancy", "directions": 1}}, "method": {"name": "a search for hops corrected by DFT, for the crystal as relaxed in r²SCAN+rVV10", "program": "UPET 0.3.1, and the DFT code"}, "structure": {"cell": {"a": 4.131, "c": 30.296}, "sites": [["Sn", "3a", 0, 0, 0], ["As", "3a", 0, 0, 0.2062], ["Te", "3a", 0, 0, 0.3897], ["Te", "3a", 0, 0, 0.5994], ["Te", "3a", 0, 0, 0.8213]], "relaxed_in": "r²SCAN+rVV10", "starting_structure": "a calculated one, made by putting other elements into a structure from the Materials Project or the Crystallography Open Database and relaxing it with the learned potential PET-OMat"}, "ground_state": {"method": "r²SCAN+rVV10", "program": "dft", "energy_above_hull_meV_per_atom": 26, "magnetic_order": "none"}, "notes_on_the_results": {"notes": ["No barrier is given for Te by vacancies, since one candidate hop was only screened, and not followed to its saddle, and the learned potential errs too much for this defect to be sure that this hop isn't the lowest. The search ran in the learned potential PET-OMat, in a supercell of 80 atoms that repeats every 13.9 Å, with the crystal's lattice held. The vacancy is neutral, since the crystal is a metal. As the potential relaxes it in this supercell, without DFT, the vacancy is lowest at Te3. It is 0.14 eV higher at Te1 and 0.20 eV higher at Te2. In r²SCAN+rVV10, Te3 is the lowest, and Te1 is 0.43 eV higher. Energies are counted from the vacancy's lowest form, and the potential's values, in the same supercell, are in brackets. Those come from structures that the potential relaxed and DFT didn't. The vacancy's hop calculated in r²SCAN+rVV10 is one from Te3 to Te3, of 4.13 Å along a, with its saddle at 0.58 eV (0.60). The potential's own energies, on structures that it relaxed and DFT didn't, give 0.60 eV in this supercell. Taken as they stand, DFT's give a path in the ab plane at 0.58 eV. That figure fails a check, so it may be far off, and doesn't count as a value. Within one search, any second potential only recalculates the energies, with no atom moved, and its figures aren't given here."]}, "run_times": {"this_calculation": ["The learned potential PET-MAD, relaxations and nudged elastic bands for a vacancy's hops (79 atoms, at least 8 paths, minima and saddles relaxed again with 319 atoms): 16 min on 16 vCPUs (AMD EPYC).", "The learned potential PET-OMat, relaxations and nudged elastic bands for a vacancy's hops (79 atoms, at least 8 paths, minima and saddles relaxed again with 319 atoms): 13 min on 16 vCPUs (AMD EPYC).", "The learned potential PET-OMat, finite-difference Hessian to precondition DFT's steps, 3 runs (79 atoms): 36 to 37 s each on 4 vCPUs (AMD EPYC), summing to 1.8 min.", "r²SCAN+rVV10 single point, 6 runs (79 atoms, 3×3×3 k-mesh): 3.5 to 9.6 min each on 16 vCPUs, summing to 35 min.", "Together these used 17 vCPU-hours."]}}